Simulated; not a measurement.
{"formula": "HfV2Mo", "space_group": "Immm", "property": "relaxed structure and formation energy", "method": {"name": "r²SCAN", "program": "dft", "known_error": "On magnetic metals in our tests, it missed measured formation enthalpies by 0.08 eV per atom and volumes by 2% on average. Its competing phases and elements may have used any of our builds. Put on one zero, their energies agreed within 0.13 meV per atom in nine of ten, but about one magnetic run in fifty ended in another state."}, "notes": ["A learned potential took the relaxation's first steps, and DFT finished it. No distortion of lower symmetry was looked for, except any that an order of spins or orbitals brings, so the crystal may be unstable against one.", "The values with spin–orbit coupling rest on a further run, with no atom moved and the spins started along c. All the others leave it out.", "The hull is built from a list of measured and predicted phases of these elements, in the same method. Most of those were relaxed by a learned potential and then loosely by DFT, which in a few left the potential's cell as it was.", "In our tests the cohesive energies of 22 transition metals missed by 0.4 eV per atom on average, and a compound carries its elements' errors in proportion.", "The states at the Fermi level are averaged over about 0.1 eV.", "The formation energy is relative to hcp Hf, bcc V and bcc Mo.", "Our list of phases has no other structure of this formula, so none was compared.", "r²SCAN can give a metal moments that are too large, or that the real one lacks, and can choose the wrong order."], "structure": {"cell": {"a": 3.2, "b": 4.633, "c": 8.861}, "sites": [["Hf", "2a", 0, 0, 0], ["V", "4j", 0.5, 0, 0.2716], ["Mo", "2c", 0.5, 0.5, 0]], "relaxed_in": "r²SCAN", "before_relaxation": {"source": "a guess, made by putting other elements into a structure that a learned potential had relaxed, and scaling its cell", "space_group": "Immm", "cell": {"a": 3.165, "b": 4.433, "c": 8.947}, "sites": [["Hf", "2a", 0, 0, 0], ["V", "4j", 0.5, 0, 0.2647], ["Mo", "2c", 0.5, 0.5, 0]]}}, "values": {"formation_energy_eV_per_atom": 0.039, "energy_above_hull_meV_per_atom": 148, "cohesive_energy_eV_per_atom": 5.29, "band_gap_eV": 0.0, "states_at_fermi_level_per_eV_per_atom": 1.02, "unenhanced_sommerfeld_coefficient_mJ_per_K2_per_mol_of_atoms": 2.41, "density_g_per_cm3": 9.51, "volume_Å3_per_atom": 16.42, "magnetic_order": "antiferromagnetic", "kind_of_order_is_decided_in_this_method": true, "net_moment_μB_per_formula_unit": 0.0, "formation_energy_with_spin_orbit_eV_per_atom": 0.035, "band_gap_with_spin_orbit_eV": 0.0, "states_at_fermi_level_with_spin_orbit_per_eV_per_atom": 1.03, "dimensions_of_bonding": 3, "is_polar": false, "nearest_neighbours_Å": {"V–Mo": 2.58, "Hf–Mo": 2.82}, "neighbours": {"Hf": "4 Mo at 2.82 Å, 8 V (4 at 2.89 and 4 at 3.08 Å) and 2 Hf at 3.20 Å", "V": "4 Mo (2 at 2.58 and 2 at 3.34 Å), 6 V (4 at 2.84 and 2 at 3.20 Å) and 4 Hf (2 at 2.89 and 2 at 3.08 Å)", "Mo": "8 V (4 at 2.58 and 4 at 3.34 Å), 4 Hf at 2.82 Å and 2 Mo at 3.20 Å"}, "lowest_mixture_of_other_formulas": [{"formula": "HfVMo", "space_group": "Imma", "share_of_atoms": 0.692, "formation_energy_eV_per_atom": -0.141, "structure_is_by_analogy": true}, {"formula": "V14Mo", "space_group": "P-1", "share_of_atoms": 0.288, "formation_energy_eV_per_atom": -0.04, "structure_is_from": "our own calculations"}, {"formula": "Hf", "share_of_atoms": 0.019}], "energy_above_that_mixture_meV_per_atom": 148}, "run_times": {"relaxation_and_ground_state": ["The learned potential PET-OMat, first guess at the structure, which DFT may not use (4 atoms): 9 s on 4 vCPUs (AMD EPYC).", "r²SCAN single point, 13 runs: from 6 s (4 atoms, 480 k-points, light settings) to 27 s (8 atoms, 240 k-points, spin-polarised, light settings) on 4 vCPUs (AMD EPYC), summing to 3.4 min.", "r²SCAN single point, 2 runs (spin-polarised): 12 s (16 atoms, 135 k-points, light settings) and 16 s (8 atoms, 672 k-points) on 16 vCPUs (AMD EPYC).", "r²SCAN relaxation, 3 runs (spin-polarised): from 14 s (4 atoms, 640 k-points, 6 steps) to 40 s (4 atoms, 3,456 k-points, 6 steps) on 16 vCPUs (AMD EPYC), summing to 70 s.", "r²SCAN single point, 2 runs (8 atoms, 288 k-points, spin-polarised, light settings): 77 s to 2.2 min each on 4 vCPUs (AMD EPYC).", "r²SCAN single point with band energies (8 atoms, 672 k-points, bands at 294 k-points, spin-polarised): 23 s on 16 vCPUs (AMD EPYC).", "r²SCAN single point with density of states (8 atoms, 180 k-points, 1,440-point k-mesh for the density of states, spin-polarised): 20 s on 16 vCPUs (AMD EPYC).", "r²SCAN+SOC single point with density of states (8 atoms, 180 k-points, 1,440-point k-mesh for the density of states): 51 s on 16 vCPUs (AMD EPYC).", "Together these used 79 vCPU-minutes."]}}